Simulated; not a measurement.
{"formula": "CaMgAu", "space_group": "P-62m", "property": "relaxed structure and formation energy", "method": {"name": "r²SCAN", "program": "our DFT code", "known_error": "On alloys and other crystals with few anions or none in our tests, it missed measured formation enthalpies by 0.05 eV per atom and volumes by 1.5% on average. Its competing phases and elements may have used any of our builds. Put on one zero, their energies agreed within 0.13 meV per atom in nine of ten, but about one magnetic run in fifty ended in another state."}, "notes": ["A learned potential took the relaxation's first steps, and DFT finished it. No distortion of lower symmetry was looked for, except any that an order of spins or orbitals brings, so the crystal may be unstable against one.", "The values with spin–orbit coupling rest on a further run, with no atom moved. All the others leave it out. In our tests on six compounds, our DFT code and VASP differed by 0.01 eV per atom on average in the coupling's effect on the formation energy.", "The hull is built from a list of measured and predicted phases of these elements, in the same method. Most of those were relaxed by a learned potential and then loosely by DFT, which in a few left the potential's cell as it was.", "In our tests the cohesive energies of 22 transition metals missed by 0.4 eV per atom on average, and a compound carries its elements' errors in proportion.", "The states at the Fermi level are averaged over about 0.1 eV.", "A label such as Au1 counts that element's sites, in the structure's order.", "The formation energy is relative to fcc Ca, hcp Mg and fcc Au."], "structure": {"cell": {"a": 7.538, "c": 4.304}, "sites": [["Ca", "3f", 0.4103, 0, 0], ["Mg", "3g", 0.7553, 0, 0.5], ["Au", "1a", 0, 0, 0], ["Au", "2d", "1/3", "2/3", 0.5]], "relaxed_in": "r²SCAN", "before_relaxation": {"source": "a calculated one from the Alexandria database", "space_group": "P-62m", "cell": {"a": 7.52, "c": 4.418}, "sites": [["Ca", "3f", 0.411, 0, 0], ["Mg", "3g", 0.7561, 0, 0.5], ["Au", "1a", 0, 0, 0], ["Au", "2d", "1/3", "2/3", 0.5]]}}, "values": {"formation_energy_eV_per_atom": -0.673, "energy_above_hull_meV_per_atom": 11, "cohesive_energy_eV_per_atom": 3.08, "band_gap_eV": 0.0, "states_at_fermi_level_per_eV_per_atom": 0.51, "unenhanced_sommerfeld_coefficient_mJ_per_K2_per_mol_of_atoms": 1.21, "density_g_per_cm3": 6.15, "volume_Å3_per_atom": 23.53, "magnetic_order": "none", "formation_energy_with_spin_orbit_eV_per_atom": -0.69, "band_gap_with_spin_orbit_eV": 0.0, "states_at_fermi_level_with_spin_orbit_per_eV_per_atom": 0.51, "dimensions_of_bonding": 3, "is_polar": false, "nearest_neighbours_Å": {"Mg–Au": 2.83, "Ca–Au": 3.09}, "neighbours": {"Ca": "5 Au (1 at 3.09 and 4 at 3.13 Å) and 6 Mg (2 at 3.38 and 4 at 3.45 Å)", "Mg": "4 Au (2 at 2.83 and 2 at 2.90 Å), 2 Mg at 3.20 Å and 6 Ca (2 at 3.38 and 4 at 3.45 Å)", "Au1": "6 Mg at 2.83 Å and 3 Ca at 3.09 Å", "Au2": "3 Mg at 2.90 Å and 6 Ca at 3.13 Å"}, "shortest_distances_of_other_pairs_Å": {"Ca–Ca": 3.95}, "lowest_mixture_of_other_formulas": [{"formula": "Ca2Mg3Au2", "space_group": "C2/m", "share_of_atoms": 0.778, "formation_energy_eV_per_atom": -0.577, "structure_is_from": "Alexandria"}, {"formula": "CaAu", "space_group": "P2_1/m", "share_of_atoms": 0.222, "formation_energy_eV_per_atom": -0.853, "structure_is_by_analogy": true}], "energy_above_that_mixture_meV_per_atom": -35}, "notes_on_the_results": {"notes": ["The crystal lies 11 meV per atom above another structure of this formula, one from OQMD in space group Pnma. That structure has a formation energy of −0.685 eV per atom and 23.4 Å³ per atom, and is listed with 12 atoms in its primitive cell. On its own mesh of k-points, that structure's gap is zero in r²SCAN.", "No lower state came from starting with parallel or opposed spins."]}, "run_times": {"relaxation_and_ground_state": ["The learned potential PET-MAD, first guess at the structure, which DFT may not use (9 atoms): 14 s on 4 vCPUs (AMD EPYC).", "Our DFT code, r²SCAN single point, 10 runs: from 10 s (9 atoms, 200 k-points, light settings) to 46 s (18 atoms, 100 k-points, spin-polarised, light settings) on 4 vCPUs (AMD EPYC), summing to 3.6 min.", "Our DFT code, r²SCAN single point, 3 runs (18 atoms, spin-polarised, light settings): from 29 s (180 k-points) to 40 s (144 k-points) on 16 vCPUs (AMD EPYC), summing to 1.7 min.", "Our DFT code, r²SCAN relaxation (9 atoms, 225 k-points, 5 steps): 21 s on 4 vCPUs (AMD EPYC).", "Our DFT code, r²SCAN single point with band energies (9 atoms, 243 k-points, bands at 116 k-points): 15 s on 16 vCPUs (AMD EPYC).", "Our DFT code, r²SCAN single point with density of states (9 atoms, 112 k-points, 896-point k-mesh for the density of states): 19 s on 4 vCPUs (AMD EPYC).", "Our DFT code, r²SCAN+SOC single point with density of states (9 atoms, 112 k-points, 896-point k-mesh for the density of states): 33 s on 16 vCPUs (AMD EPYC).", "Together these used 57 vCPU-minutes."]}}